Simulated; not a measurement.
{"formula": "C22H14N8O14", "space_group": "P-1", "property": "spin–orbit splittings at the band edges", "method": {"name": "r²SCAN with spin–orbit coupling", "program": "dft", "known_error": "In our tests on 11 semiconductors with no atom heavier than tellurium, r²SCAN's split-off energies were typically 5% under the measured ones (in Carrier and Wei, arXiv:cond-mat/0403409), while its gaps are usually too narrow, and its spin splittings have had only one test against measurement (Sakano et al., arXiv:1205.3005)."}, "notes": ["The bands, and so the gap, were made self-consistent with spin–orbit coupling, with no atom moved.", "The crystal has an inversion, which with time reversal keeps every level twofold, so no band's spins are split.", "Coordinates of k are in the reciprocal axes of the conventional cell.", "The remaining notes are on the crystal's structure and ground state.", "In a crystal of molecules, the gap in r²SCAN+rVV10 was typically 35 to 45% narrower than by G₀W₀ in our tests."], "values": {"r²SCAN_gap_without_the_coupling_eV": 2.12, "r²SCAN_gap_with_the_coupling_eV": 2.12, "valence_top_at": "near k = (0.5, −0.5, 0.08)", "conduction_bottom_at": "near k = (0.25, 0.17, −0.46)", "valence_spin_splitting_meV": 0, "valence_spin_splitting_coefficient_α_eV_Å": 0, "conduction_spin_splitting_meV": 0, "conduction_spin_splitting_coefficient_α_eV_Å": 0}, "structure": {"cell": {"a": 5.247, "b": 10.424, "c": 10.828, "alpha": 107.23, "beta": 92.96, "gamma": 95.33}, "sites": [["C", "2i", -0.0023, 0.2161, 0.0011], ["C", "2i", 0.0133, 0.1671, 0.4641], ["C", "2i", 0.0531, 0.5666, 0.8575], ["C", "2i", 0.082, 0.0652, 0.5152], ["C", "2i", 0.1378, 0.6711, 0.967], ["C", "2i", 0.1544, 0.4301, 0.2356], ["C", "2i", 0.1677, 0.2883, 0.4941], ["C", "2i", 0.2097, 0.2072, 0.0785], ["C", "2i", 0.2856, 0.3098, 0.192], ["C", "2i", 0.3095, 0.0912, 0.5965], ["C", "2i", 0.4607, 0.2127, 0.6204], ["H", "2i", 0.1224, 0.3722, 0.4604], ["H", "2i", 0.1573, 0.8449, 0.6005], ["H", "2i", 0.2988, 0.6633, 0.0302], ["H", "2i", 0.3171, 0.121, 0.0499], ["H", "2i", 0.3722, 0.0203, 0.6437], ["H", "2i", 0.3616, 0.7603, 0.318], ["H", "2i", 0.5102, 0.3962, 0.5907], ["O", "2i", 0.0463, 0.3364, 0.7828], ["O", "2i", 0.0622, 0.0192, 0.8471], ["O", "2i", 0.1982, 0.5176, 0.3432], ["O", "2i", 0.2826, 0.8879, 0.1776], ["O", "2i", 0.381, 0.6072, 0.6478], ["O", "2i", 0.4079, 0.4547, 0.8687], ["O", "2i", 0.425, 0.8206, 0.7541], ["N", "2i", 0.0788, 0.8911, 0.1175], ["N", "2i", 0.1781, 0.4449, 0.8338], ["N", "2i", 0.3881, 0.3064, 0.5682], ["N", "2i", 0.4946, 0.7068, 0.7319]], "relaxed_in": "r²SCAN+rVV10", "starting_structure": "a measured one from the Crystallography Open Database"}, "ground_state": {"method": "r²SCAN+rVV10", "program": "dft", "energy_above_hull_meV_per_atom": 533, "magnetic_order": "none"}, "notes_on_the_results": {"notes": ["Without the coupling, the conduction edge at the zone-boundary point k = (0.5, 0, −0.5) has three levels within 197 meV. With it, the second pair of levels there lies 179 meV higher than the first, and the third 197 meV higher. The closest fit to one threefold level has a split-off energy of under 1 meV. That doesn't count as a value, since unrelated levels can fit so small an energy by chance.", "Without the coupling, the valence edge isn't a threefold level that lies clear of the other bands, so it gets no split-off energy.", "The remaining notes are on the crystal's structure and ground state.", "Its volume ends 6% smaller than in the measured structure from which it began. The calculation leaves out thermal and zero-point expansion."]}, "run_times": {"this_property": ["r²SCAN single point, 2 runs (58 atoms): 17 s (20 k-points) and 25 s (72 k-points) on 16 vCPUs (Intel Xeon).", "r²SCAN single point with band energies, 3 runs (58 atoms, 20 k-points): from 23 s (bands at 59 k-points) to 36 s (bands at 82 k-points) on 16 vCPUs (Intel Xeon), summing to 90 s.", "r²SCAN+SOC single point with band energies (58 atoms, 20 k-points, with a search for the band edges over many further k-points): 42 s on 16 vCPUs (Intel Xeon).", "Together these used 46 vCPU-minutes."]}}